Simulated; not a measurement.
{"title": "Diffusion of B through C49 TiSi₂, as an interstitial", "series": ["B in silicides, between the sites", "Light impurities in C49 TiSi₂, between the sites"], "method": "Plane-wave PAW DFT in VASP 6.6.1, in a neutral periodic cell of the ideal crystal, of fixed size, with no spin–orbit coupling. The supercells have no spin, though PBEsol tested the guest's main structures for a moment. The learned potentials PET-OMat-S 1.0 and PET-MAD-S 1.6 proposed structures and shaped the optimiser's steps, and give none of the values. r²SCAN relaxed them with quicker settings: a coarse 2×2×2 k-mesh, a smearing of 0.2 eV, a cutoff of 400 eV, and softer PAW datasets, some with fewer semicore shells. Those also gave the guest's force constants, by central differences with the host held still. Its final energies are single points at 500 eV, with the recommended or harder datasets, on a 5×5×5 mesh in the coarse mesh's density (Harris's energy), extrapolated from a smearing of 0.1 eV to none. For those each structure was given any symmetry that it had within 0.1 Å, and stretched to those datasets' lattice, which was relaxed at 800 eV. r²SCAN+rVV10, PBEsol and RPBE gave single points at those structures on the coarse mesh, stretched to each one's own lattice (for r²SCAN+rVV10 only to first order, by the pressure), and take r²SCAN's correction for the mesh and its force constants. Each relaxed its own gases and elements.", "search": "Between them the potentials found 18 forms and tried 128 paths. r²SCAN's runs on those that could matter numbered 37 for single points, 6 for relaxations and 10 for searches for saddles. Each new saddle that converged was followed down to its ends. Twenty random cases were searched again, harder and from another seed but with the same potentials. They gave no path that was over 0.02 eV (1%) lower. The guest may push out a host atom that stays near, but the crystal has no other defect. In a real film, grain boundaries are often much faster than the lattice.", "definitions": "A migration barrier is the highest saddle of the lowest path found on which the guest can travel without end in those directions, over its lowest form. Directions are on the conventional cell's three axes. The diffusivity is a lone interstitial's, from harmonic transition-state theory for each hop found, summed over the crystal's network of them. It counts only the guest's own vibrations, and leaves out the host's, tunnelling, recrossing, expansion, melting and changes of phase. The theory fails where a barrier is under a few kT, and an error of 0.1 eV is 0.75 decades at 400 °C. The activation energy and D₀ are those of the tangent to ln D against 1/kT. The permeability is the interstitials' steady flux times a film's thickness, with 1 bar of each named gas on one side and no guest on the other. It assumes a dilute solution, surfaces in equilibrium with the gases, and that no compound of the guest forms, so under a reactive gas it's only a coefficient, to be scaled down to the guest's real activity. A relaxation volume is the defect's swelling of the crystal at a fixed shape: the rise in the cell's pressure times its volume, over the bulk modulus for an even scaling of the perfect crystal. A free crystal's can differ much where the crystal is anisotropic or its atoms shift under pressure, and a small one even in sign. The strain energy is roughly what the even swelling would release, and hasn't been taken off.", "known_errors": "The main method was set against measurements of B, C, N or O in compounds: 1 of its activation energies was off by 8% (0.17 eV too high). That had too few cases for a verdict. Any other quantity here is unchecked. In tests, a still finer mesh moved barriers by up to 0.04 eV (3%) in eight cases, harder datasets at 600 eV by up to 0.01 eV (1%) in six, and a self-consistent density by as much in five. The fine mesh's own correction can be 0.2 eV (about 10%), so the path that the coarse one chose may not be quite the lowest. The cell's size wasn't tested. Relaxation volumes come from the coarse mesh, and were up to 12% off for five interstitials, and probably about 20% for copper's vacancy, though one doubtful test gave 50%. A hop that seemed to lie well under the highest had only one single point, which can miss its top.", "doubts": ["Some of these results are doubtful; see the notes after them."], "host": {"name": "C49 TiSi₂", "structure": "ZrSi₂ type (C49)", "space_group": "Cmcm (63)", "r²SCAN lattice constants, Å": [3.53, 13.537, 3.567], "r²SCAN bulk modulus, under a uniform stretch with no relaxation, GPa": 145, "supercell": "120 sites, about 13 Å or more from their images", "formation energy, eV per atom": {"r²SCAN": -0.54, "r²SCAN+rVV10": -0.57, "PBEsol": -0.67, "RPBE": -0.52}, "r²SCAN mean Bader charges, e": {"Ti": 1.23, "Si": -0.61}}, "traps": "In r²SCAN, the Si vacancy binds this guest by 2.67 eV. In r²SCAN, the Ti vacancy binds this guest by 0.76 eV. That vacancy isn't a plain one: with the guest a host atom leaves its site. With vacancies in equilibrium, r²SCAN has at most about 10^-16 of the guests as interstitials at 400 °C. So a measured diffusivity would be that much lower, unless the guest moves faster with vacancies, which wasn't calculated. Such traps lower the effective diffusivity, but not the steady permeation by interstitials.", "values": {"migration barrier along [0 0 1], eV": {"static": {"r²SCAN": 1.37, "r²SCAN+rVV10": 1.36, "PBEsol": 1.3, "RPBE": 1.24}, "with zero-point energies": {"r²SCAN": 1.33, "r²SCAN+rVV10": 1.32, "PBEsol": 1.26, "RPBE": 1.2}}, "migration barrier within the (0 1 0) plane, eV": {"static": {"r²SCAN": 1.52, "r²SCAN+rVV10": 1.5, "PBEsol": 1.47, "RPBE": 1.36}, "with zero-point energies": {"r²SCAN": 1.47, "r²SCAN+rVV10": 1.46, "PBEsol": 1.43, "RPBE": 1.32}}, "migration barrier in all three dimensions, eV": {"static": {"r²SCAN": 1.7, "r²SCAN+rVV10": 1.71, "PBEsol": 1.74, "RPBE": 1.56}, "with zero-point energies": {"r²SCAN": 1.64, "r²SCAN+rVV10": 1.65, "PBEsol": 1.68, "RPBE": 1.51}}, "agreement": "r²SCAN, r²SCAN+rVV10, PBEsol and RPBE put the lowest static barrier from 1.24 to 1.37 eV, a spread of 9% of r²SCAN's value.", "diffusivity in the fastest direction": {"direction, in r²SCAN at 400 °C": "along [0 0 1]", "log₁₀ D, with D in m²/s": {"100 °C": {"r²SCAN": -24.6, "r²SCAN+rVV10": -24.5, "PBEsol": -23.7, "RPBE": -22.9}, "400 °C": {"r²SCAN": -16.4, "r²SCAN+rVV10": -16.3, "PBEsol": -15.8, "RPBE": -15.4}, "800 °C": {"r²SCAN": -12.5, "r²SCAN+rVV10": -12.4, "PBEsol": -12.1, "RPBE": -11.8}}, "activation energy at 400 °C, eV": {"r²SCAN": 1.38, "r²SCAN+rVV10": 1.37, "PBEsol": 1.31, "RPBE": 1.26}, "log₁₀ D₀ at 400 °C, with D₀ in m²/s": {"r²SCAN": -6.0, "r²SCAN+rVV10": -6.0, "PBEsol": -6.0, "RPBE": -6.0}}, "diffusivity in the slowest direction": {"direction, in r²SCAN at 400 °C": "along [0 1 0]", "log₁₀ D, with D in m²/s": {"100 °C": {"r²SCAN": -27.5, "r²SCAN+rVV10": -27.6, "PBEsol": -27.9, "RPBE": -25.5}, "400 °C": {"r²SCAN": -17.5, "r²SCAN+rVV10": -17.6, "PBEsol": -17.6, "RPBE": -16.4}, "800 °C": {"r²SCAN": -12.9, "r²SCAN+rVV10": -12.9, "PBEsol": -12.9, "RPBE": -12.2}}, "activation energy at 400 °C, eV": {"r²SCAN": 1.65, "r²SCAN+rVV10": 1.66, "PBEsol": 1.69, "RPBE": 1.51}, "log₁₀ D₀ at 400 °C, with D₀ in m²/s": {"r²SCAN": -5.1, "r²SCAN+rVV10": -5.1, "PBEsol": -5.0, "RPBE": -5.1}}, "log₁₀ of the permeability in the fastest direction, in atoms m⁻¹ s⁻¹": {"under B₂H₆ and H₂": {"100 °C": {"r²SCAN": -21.6, "r²SCAN+rVV10": -20.7, "PBEsol": -19.7, "RPBE": -18.4}, "400 °C": {"r²SCAN": 0.2, "r²SCAN+rVV10": 0.7, "PBEsol": 1.2, "RPBE": 1.9}, "800 °C": {"r²SCAN": 10.4, "r²SCAN+rVV10": 10.7, "PBEsol": 11.1, "RPBE": 11.5}}}}, "the lowest form, in r²SCAN": {"form": "The guest lies 1.78 Å from the nearest site, which is one of Ti.", "guest's nearest atoms' distances, Å": {"Si": [1.93, 1.93, 2.02], "Ti": [2.03, 2.04]}, "guest's Bader charge, e": -2.16, "guest's Bader volume, Å³": 12.9, "quanta of the guest's vibrations, meV": [68, 99, 99], "relaxation volume, Å³": 12.1, "strain energy of the fixed cell, eV": 0.04, "atoms around the guest (x y z from it, Å)": "Si -1.84 -0.58 0.00; Si 1.84 -0.58 0.00; Si 0.00 2.02 0.00; Ti 0.00 0.06 -2.03; Ti 0.00 0.06 2.03; Ti 0.00 -2.70 0.00; Si -1.78 2.05 -1.84; Si -1.78 2.05 1.84; Si 1.78 2.05 -1.84; Si 1.78 2.05 1.84; Si -1.78 -2.16 -1.83; Si -1.78 -2.16 1.83; Si 1.78 -2.16 -1.83; Si 1.78 -2.16 1.83"}, "the highest saddle for travel along [0 0 1], in r²SCAN": {"on a hop in which": "the guest moves 1.15 Å", "form": "The guest lies 1.66 Å from the nearest site, which is one of Ti.", "guest's nearest atoms' distances, Å": {"Ti": [1.99, 1.99], "Si": [2.11, 2.11, 2.11, 2.11]}, "guest's Bader charge, e": -1.72, "guest's Bader volume, Å³": 11.5, "quanta of the guest's vibrations across the path, meV": [76, 109], "relaxation volume, Å³": 11.2, "strain energy of the fixed cell, eV": 0.03, "atoms around the guest (x y z from it, Å)": "Ti 0.00 -1.67 -1.09; Ti 0.00 1.67 1.09; Si -1.75 -0.84 0.85; Si -1.75 0.84 -0.85; Si 1.75 -0.84 0.85; Si 1.75 0.84 -0.85; Ti 0.00 -1.40 2.64; Ti 0.00 1.40 -2.64; Si -1.78 -0.79 -2.69; Si -1.78 0.79 2.69; Si 1.78 -0.79 -2.69; Si 1.78 0.79 2.69"}, "the highest saddle for travel within the (0 1 0) plane, in r²SCAN": {"on a hop in which": "the guest moves 1.49 Å", "form": "The guest lies 1.19 Å from the nearest site, which is one of Si. Site with no atom of its own within 0.7 Å: Si (1.2 Å from the guest). An atom of Si (1.9 Å from the guest) lies off the sites, or shares one.", "guest's nearest atoms' distances, Å": {"Si": [1.9, 2.12, 2.12], "Ti": [2.03, 2.31, 2.31]}, "guest's Bader charge, e": -1.84, "guest's Bader volume, Å³": 12.0, "quanta of the guest's vibrations across the path, meV": [67, 105], "relaxation volume, Å³": 10.2, "strain energy of the fixed cell, eV": 0.03, "atoms around the guest (x y z from it, Å)": "Si -1.12 1.54 0.00; Ti 0.85 -1.84 0.00; Si -0.95 -0.89 -1.68; Si -0.95 -0.89 1.68; Ti 0.74 1.26 -1.78; Ti 0.74 1.26 1.78; Si 2.44 0.50 0.00; Ti -2.77 -1.62 0.00; Si 2.52 -1.04 -1.81; Si 2.52 -1.04 1.81; Si 0.75 3.30 0.00"}, "the highest saddle for travel in all three dimensions, in r²SCAN": {"on a hop in which": "the guest moves 3.29 Å", "form": "The guest lies 0.8 Å from the nearest site, which is one of Si. Site with no atom of its own within 0.7 Å: Si (0.8 Å from the guest). An atom of Si (1.8 Å from the guest) lies off the sites, or shares one.", "guest's nearest atoms' distances, Å": {"Si": [1.84, 2.09, 2.09], "Ti": [2.08]}, "guest's Bader charge, e": -1.62, "guest's Bader volume, Å³": 12.8, "quanta of the guest's vibrations across the path, meV": [52, 104], "relaxation volume, Å³": 13.6, "strain energy of the fixed cell, eV": 0.05, "atoms around the guest (x y z from it, Å)": "Si -1.62 -0.87 0.00; Ti 1.20 1.70 0.00; Si 1.08 -0.34 -1.76; Si 1.08 -0.34 1.76; Ti -2.44 1.54 0.00; Si -0.67 2.20 1.78; Si -0.67 2.20 -1.78; Si 2.91 -0.39 0.00; Ti -0.70 -2.39 -1.80; Ti -0.70 -2.39 1.80; Si 1.07 -2.99 0.00; Si -2.57 -0.38 -1.99; Si -2.57 -0.38 1.99"}, "path": {"about": "These hops can be repeated without end, with any steps between forms that differ by under 0.35 Å, which are taken to have no barrier and aren't listed. Energies here are r²SCAN's with the quicker settings, which can be 0.1 eV or more off, over form A, which is the lowest. A form with no energy wasn't fully relaxed in DFT, and its shape may be a learned potential's. A is in none of these hops, so the barrier includes their forms' height over it, and reaching them from A may cost more.", "forms": {"A": {"energy, eV": 0.0, "form": "The guest lies 1.78 Å from the nearest site, which is one of Ti.", "guest's nearest atoms' distances, Å": {"Si": [1.93, 1.93, 2.02], "Ti": [2.03, 2.04]}}, "B": {"energy, eV": 0.56, "form": "The guest is on a site of Si, 0.58 Å from its centre. An atom of Si (1.9 Å from the guest) lies off the sites, or shares one.", "guest's nearest atoms' distances, Å": {"Si": [1.94, 2.04, 2.04], "Ti": [2.41, 2.41]}}}, "hops": [{"from": "B", "to": "B", "in which": "the guest moves 1.83 Å, an atom of Si moves 1.34 Å and an atom of Si moves 1.34 Å", "top, eV": 1.4}]}, "notes_on_the_results": {"doubts": ["The barrier of a further direction rests on a hop that DFT checked only by single points, as no descent from a saddle confirmed it. Without that hop the quicker settings give 2.07 eV, in place of 1.67.", "The barrier of a further direction rests on a hop that DFT checked only by single points, as no descent from a saddle confirmed it. Without that hop the quicker settings give 1.65 eV, in place of 1.48."]}, "run_times": ["a perfect crystal, relaxed in r²SCAN in VASP, 5 runs (2 to 12 atoms): 74 to 1,802 s each on 32 vCPUs (AMD EPYC, Intel Xeon).", "a perfect crystal, relaxed in PBEsol in VASP, 4 runs (2 to 12 atoms): 35 to 1,110 s each on 32 vCPUs (AMD EPYC, Intel Xeon).", "a perfect crystal, relaxed in RPBE in VASP, 4 runs (2 to 12 atoms): 33 to 1,062 s each on 32 vCPUs (AMD EPYC, Intel Xeon).", "a perfect crystal, relaxed in r²SCAN+rVV10 in VASP, 4 runs (2 to 12 atoms): 77 to 1,292 s each on 32 vCPUs (AMD EPYC, Intel Xeon).", "a reference gas, relaxed in r²SCAN in VASP, with its vibrations, 2 runs (2 to 8 atoms): 197 to 926 s each on 16 vCPUs (AMD EPYC).", "a reference gas, relaxed in PBEsol in VASP, with its vibrations, 2 runs (2 to 8 atoms): 195 to 347 s each on 16 vCPUs (AMD EPYC).", "a reference gas, relaxed in RPBE in VASP, with its vibrations, 2 runs (2 to 8 atoms): 90 to 338 s each on 16 vCPUs (AMD EPYC).", "a reference gas, relaxed in r²SCAN+rVV10 in VASP, with its vibrations, 2 runs (2 to 8 atoms): 550 to 2,376 s each on 16 vCPUs (AMD EPYC).", "single points in r²SCAN and r²SCAN+rVV10 in VASP, with Bader charges by critic2, and r²SCAN's levels on the fine mesh, 8 runs (120 to 121 atoms): 3,893 to 10,808 s each on 32 vCPUs (AMD EPYC, Intel Xeon).", "a PBEsol single point in VASP, on the coarse mesh, 8 runs (120 to 121 atoms): 502 to 918 s each on 16 vCPUs (AMD EPYC, Intel Xeon).", "a RPBE single point in VASP, on the coarse mesh, 8 runs (120 to 121 atoms): 534 to 1,353 s each on 16 vCPUs (AMD EPYC, Intel Xeon).", "a search for forms and paths with the learned potential PET-OMat-S 1.0, which only proposes structures (121 atoms): 464 s on 8 vCPUs (AMD EPYC).", "a search for forms and paths with the learned potential PET-MAD-S 1.6, which only proposes structures (121 atoms): 1,825 s on 8 vCPUs (AMD EPYC).", "the choice of the next runs, with any further paths from the learned potential PET-OMat-S 1.0, 10 runs: 2 to 256 s each on 4 vCPUs (AMD EPYC, Intel Xeon).", "a r²SCAN single point in VASP, to screen a proposed structure, 37 runs (121 atoms): 592 to 1,652 s each on 16 vCPUs (AMD EPYC, Intel Xeon).", "a r²SCAN relaxation in VASP, with the guest's force constants, 6 runs (121 atoms): 1,823 to 5,860 s each on 32 vCPUs (AMD EPYC).", "a r²SCAN search for a saddle in VASP, with the guest's force constants and a descent to its ends, 9 runs (121 atoms): 2,231 to 11,945 s each on 32 vCPUs (AMD EPYC, Intel Xeon).", "a r²SCAN search for a saddle in VASP, from an elastic band, with the guest's force constants and a descent to its ends (121 atoms): 4,987 s on 32 vCPUs (AMD EPYC).", "PBEsol single points in VASP, with and without spin, 2 runs (121 atoms): 1,800 to 1,865 s each on 16 vCPUs (AMD EPYC)."]}